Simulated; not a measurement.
{"formula": "C12H16Cs2N12O16Zn", "space_group": "C2/m", "property": "band gap under pressure", "method": {"name": "r²SCAN+rVV10, from cells of slightly less and more volume with the shape and atoms relaxed, at 0 K", "program": "dft", "known_error": "In our tests of r²SCAN on nine mostly stiff crystals without moments, the gap's dE/d ln V was on average 1.0 eV from the measured one and its dE/dP 7 meV per GPa, though a soft crystal's error per GPa can be many times that."}, "notes": ["The remaining notes are on the crystal's structure and ground state.", "The gap in r²SCAN+rVV10 is typically 20 to 30% too narrow, by our tests."], "caution": "Some of these results are doubtful; see the notes after them.", "structure": {"cell": {"a": 11.307, "b": 16.412, "c": 6.831, "beta": 104.55}, "sites": [["Cs", "4i", 0.3326, 0, 0.6688], ["Zn", "2a", 0, 0, 0], ["C", "4g", 0, 0.3073, 0], ["C", "4h", 0, 0.318, 0.5], ["C", "8j", 0.0998, 0.1882, 0.6025], ["C", "8j", 0.1011, 0.1774, 0.0959], ["O", "4g", 0, 0.3817, 0], ["O", "4h", 0, 0.3925, 0.5], ["O", "4i", 0.0601, 0, 0.3169], ["O", "4i", 0.1858, 0, -0.0003], ["O", "8j", 0.1934, 0.1537, 0.7016], ["O", "8j", 0.1974, 0.1431, 0.1877], ["N", "4g", 0, 0.1355, 0], ["N", "4h", 0, 0.1466, 0.5], ["N", "8j", 0.0982, 0.2726, 0.5988], ["N", "8j", 0.0992, 0.2615, 0.0948], ["H", "8j", 0.0334, 0.0488, 0.3778], ["H", "8j", 0.1747, 0.3038, 0.6781], ["H", "8j", 0.1781, 0.2923, 0.1678], ["H", "8j", 0.2111, 0.0484, 0.0847]], "relaxed_in": "r²SCAN+rVV10", "starting_structure": "a measured one from the Crystallography Open Database"}, "values": {"gap_slope_with_pressure_meV_per_GPa": -37.5, "gap_slope_with_log_volume_eV": 0.91, "least_direct_gap_slope_with_log_volume_eV": 0.91, "hydrostatic_bulk_modulus_GPa": 24.3}, "ground_state": {"method": "r²SCAN+rVV10", "program": "dft", "energy_above_hull_meV_per_atom": 4, "band_gap_eV": 4.99, "magnetic_order": "none"}, "notes_on_the_results": {"notes": ["With 2% less and more volume (steps of 0.02 in ln V), and the shape and atoms relaxed, the pressure changes by +0.52 and −0.45 GPa, which is a bulk modulus of 24.3 GPa. Each 1% of volume changes a by 0.30%, b by 0.12% and c by 0.66%, and the angles too.", "The r²SCAN+rVV10 gap changes by −19 meV when squeezed and by +17 meV when stretched, so dE/d ln V is 0.91 eV and dE/dP is −37.5 meV per GPa.", "The gap stays direct, so the least direct gap has nearly the same slope.", "In this method a strain lowers the structure's energy, so it is mechanically unstable, and these results are for it with its symmetry kept.", "A slope of under 1 eV in the volume is within the method's error, so even its sign is unsure."]}, "run_times": {"this_property": ["r²SCAN+rVV10 relaxation in a fixed cell, 7 runs (59 atoms, 80 k-points): from 30 s (2 steps) to 63 s (7 steps) on 16 vCPUs (AMD EPYC), summing to 5.8 min.", "r²SCAN+rVV10 single point with band energies, 3 runs (59 atoms, 16 k-points, bands at 39 k-points): 18 to 24 s each on 16 vCPUs (AMD EPYC), summing to 60 s.", "Together these used 1.8 vCPU-hours."]}}